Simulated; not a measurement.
{"formula": "FePS", "space_group": "P2_1/c", "property": "point defect", "of": {"defect": "interstitial H"}, "method": {"name": "r²SCAN supercell at one k-point, searched from several starting structures in PBEsol, corrected for its size, and set against HSE06's band edges", "program": "VASP 6.6.1, with our DFT code for the band edges and the permittivity, and pydefect 0.10.1 for the correction", "known_error": "This sort of defect wasn't checked systematically, but donors' levels deeper than 0.1 eV were 0.4 eV from measured ones on average, and anion vacancies' 0.6 eV; formation energies were 0.5 eV off for Schottky and Frenkel pairs, nearly all in halides, and a like calculation of neutral oxygen vacancies was 0.8 eV off."}, "notes": ["Charges from +1 to −1 were calculated, in a supercell of 72 atoms whose images lie 10.5 Å apart. There, at one mean-value k-point, away from Γ, VASP relaxed 14 defect structures with PBEsol, and then, with r²SCAN, the best at each charge that the defect held. A relaxation stops, often at its first step in the second functional, once it is predicted to gain under 4 meV more in the first or 8 meV in the second, and that gain is counted. One that runs out of steps may have up to 50 meV left. The size correction (after Kumagai and Oba) uses a static permittivity of 27 to 31 by axis.", "This method has missed carriers that trap themselves on low-spin Co in its oxides, so it may miss one on Fe here, and a level near a band edge may in truth be deeper.", "H₂ is taken as no richer than at 1000 K and 1 bar, and all else is at 0 K. Steam and hydrogen's other gaseous compounds are counted only as solids at 0 K, so in a crystal that hydrogen reduces easily the true formation energy is higher.", "Only its likeliest places were calculated, so a lower one may have been missed. Only the nearest neighbours are listed, so longer bonds may be left out. HSE06 may make the gap of a non-magnetic compound of Fe far too wide, as it does pyrite's by over 1 eV, so levels may lie nearer one edge or both than is given. The edges' error also passes into the formation energies of charged states, and of those with a shallow or localised carrier."], "caution": "The crystal's structure or ground state is in some doubt; see the notes after the results.", "structure": {"cell": {"a": 5.5, "b": 5.489, "c": 5.544, "beta": 111.11}, "sites": [["Fe", "4e", 0.2235, 0.0008, 0.2075], ["P", "4e", 0.3524, 0.6264, 0.1266], ["S", "4e", 0.1596, 0.1255, 0.8162]], "relaxed_in": "r²SCAN", "starting_structure": "a calculated one from the Materials Project"}, "values": {"host_band_gap_eV": 1.2, "stable_charges": [1, 0], "transition_levels": [{"charges": "+1/0", "above_valence_band_eV": 1.09, "below_conduction_band_eV": 0.1}], "formation_energy_with_fermi_level_at_valence_band_top_eV": {"+1": 0.75, "0": 1.84, "-1": 3.14}, "formation_energy_with_fermi_level_in_mid_gap_eV": 1.35, "growth_for_these_energies": {"favours_the_defect": "most", "chemical_potentials_from_elements_at_0_K_eV": {"H": -0.71}, "in_equilibrium_with": ["H₂ gas at 1000 K and 1 bar"]}, "unpaired_electrons": {"+1": 0, "0": 1}}, "ground_state": {"method": "r²SCAN", "program": "our DFT code", "energy_above_hull_meV_per_atom": 37, "magnetic_order": "none"}, "notes_on_the_results": {"notes": ["Aligned by the mean electrostatic potential, HSE06's valence-band top lies 0.45 eV below r²SCAN's, and its conduction-band bottom 0.09 eV above r²SCAN's, whose gap is 0.65 eV with the supercell's settings. Unless it is said below, a deep level stays put while those edges move, so its depth changes by that edge's shift.", "No negative state was found to be stable in the gap (though the crossing (0/−1) lies only 0.10 eV inside the conduction band). At a charge of 0 the electron has a wide orbital made of the band's own states, so that electron's energy is counted from the conduction-band bottom, and moves with it from r²SCAN to HSE06.", "At a charge of +1, it has 1 Fe at 1.49 Å and 1 P at 1.66 Å. At a charge of 0, with one unpaired electron and 45% of the atoms' spin on one Fe, it has 1 Fe at 1.47 Å and 1 P at 1.65 Å.", "At a charge of −1 it or the atoms near it can rearrange, but the best such structure that was found misses being stable by 0.10 eV where it comes nearest: it has 1 Fe at 1.48 Å and 1 P at 1.60 Å.", "The remaining notes are on the crystal's structure and ground state.", "The crystal lies 37 meV per atom above another structure of this formula, one from our own calculations in space group P2_1/c too but with its atoms arranged differently.", "At its size, the gap in r²SCAN is typically 20 to 40% too narrow, by our tests, and can be under half the real one."]}, "run_times": {"this_property": ["Our DFT code, r²SCAN single point (12 atoms, 72 k-points): 7 s on 4 vCPUs (AMD EPYC).", "Our DFT code, HSE06 single point with band energies (12 atoms, 96 k-points, bands at 4 k-points): 2.2 min on 16 vCPUs (AMD EPYC).", "Our DFT code, r²SCAN single point with band energies (12 atoms, 144 k-points, bands at 4 k-points): 12 s on 4 vCPUs (AMD EPYC).", "Our DFT code, r²SCAN DFPT Γ-point phonons, permittivity and Born charges with their ground state (12 atoms, 150 k-points, further k-points of its own for the field's response): 37 s on 16 vCPUs (AMD EPYC).", "pydefect, finite-size charge corrections, 14 runs: 2 to 3 s each on 4 vCPUs (AMD EPYC), summing to 32 s.", "Its runs, timed or not, include those on the perfect crystal, and any on an element, but not those behind its hull of competing phases."]}}